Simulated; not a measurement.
{"material": "Sr(111) on N-ended Ta₂N(0001) (ε-Fe₂N structure)", "family": "metal films on conducting carbides and nitrides", "design": {"metal": "Sr(111)", "substrate": "Ta2N(0001):N"}, "interface": "Sr(111) on N-ended Ta₂N(0001) (ε-Fe₂N structure)", "metal_structure": "fcc", "model": "A clean film on a clean face, at 0 K. It is strained to a common cell with at least six of its atoms to a layer, and never to a smaller one or a multiple of that, even where the two lattices match, so it usually meets the face at many different sites. The work of adhesion is the work to part them, or twice the metal's surface energy if that is less. The contact angle follows from it by the Young–Dupré equation.", "method": "r²SCAN+rVV10 with PAW at 450 eV, in the DFT code. The learned potential PET-MAD searched for the face's reconstruction and the film's placing, and DFT relaxed the lowest that it found, with the ceramic's lower half held and the film's outer layers rigid. There is no dipole correction. Each material's crystal and surface energy, and an insulator's band edges, were calculated once beforehand, and aren't among this design's timed runs.", "check_against_measurements": {"summary": "The work of adhesion was compared with published wetting, mostly read at second hand (Samsonov 1980, Xiao 1996, Nicholas 1998, Frage 2002, and others). Nearly all is of liquid drops, whose works were divided by 0.78, the median ratio of the liquids' measured tensions to the calculated surface energies. Only six pairs on these crystals were scored, too few for a verdict. Changes between Ag, Cu, Co and Ni on TiN were 0.89 J/m² off, against 1.68 for predicting none. The one change of substrate was 2.7 J/m² off, against a single doubtful angle for Co on ZrN, so the least change is supported only for a change of metal. On TiN and TiC, Ag, Cu, Co and Sn came out 0.5 to 1.2 J/m² too high. Pairs that reacted in the laboratory or were disputed were left out, though some are allowed here, such as Co on TiC. The angle was not scored, and the height is unchecked. Those six are all on the rock salt structure. Two that were found later, Cu on Mo₂C and Ag on Ti₂SnC, were missed by 0.1 and 0.2 J/m². The second was calculated to wet fully, so its value is just twice silver's surface energy. The other structures are unchecked, as are films of Sb, Bi and compounds.", "properties": {"work of adhesion": {"bar": "missed, with an error in a change of 1.30 J/m² where at most 0.45 was allowed, on 4 independent changes where 8 were needed", "least_change_taken_as_resolved": "1.5 J/m²"}}}, "warnings": ["This face's ending names its highest atoms, or an ionic crystal's highest cation, which needn't make up its whole outer plane.", "To fit the cell, the film is strained by over 7% in one direction, far more than a thick film would hold. The work to part is that strained film's, while the metal's surface energy, which sets the contact angle and caps the work of adhesion, is the unstrained one."], "work_of_adhesion_J_per_m2": 0.86, "work_to_part_J_per_m2": 2.08, "work_to_part_before_sides_relax_J_per_m2": 2.59, "work_to_part_by_PET_MAD_J_per_m2": 2.13, "given_back_as_sides_relax_J_per_m2": {"film": 0.13, "ceramic": 0.38}, "contact_angle_degrees": 0, "metal_surface_energy_J_per_m2": 0.43, "ceramic_surface_energy_mean_of_both_faces_J_per_m2": 3.24, "first_layer_above_highest_ceramic_atom_angstrom": 1.8, "first_layer_to_nearest_ceramic_atom": {"Sr–Ta": {"least_angstrom": 3.18, "mean_angstrom": 3.29, "film_atoms": 9, "film_atoms_near_the_least": 9, "near_means_within_angstrom": 0.35}, "Sr–N": {"least_angstrom": 2.4, "mean_angstrom": 2.49, "film_atoms": 9, "film_atoms_near_the_least": 9, "near_means_within_angstrom": 0.35}}, "in_the_top_angstrom_of_a_cell_of_the_bare_face": "2 N and 3 Ta", "area_angstrom2": 144.8, "film_principal_strains": [0.087, -0.0709], "angle_as_laid_between_film_shortest_in_plane_bond_and_face_shortest_repeat_degrees": 13.9, "k_mesh": [3, 2, 1], "crystals": ["Ta₂N is indexed in P-31m, with a = 5.279 Å, c = 4.921 Å, as DFT relaxed it. It started from the Materials Project's entry mp-1079438, which PET-MAD relaxed first."], "structure_relaxed_by_PET_MAD": {"cell_angstrom": [[-10.558, 0.0, 0.0], [2.639, -13.715, 0.0], [0.0, 0.0, 31.877]], "elements": ["Ta", "Ta", "Ta", "Ta", "Ta", "Ta", "Ta", "Ta", "Ta", "Ta", "Ta", "Ta", "Ta", "Ta", "Ta", "Ta", "Ta", "Ta", "N", "N", "N", "N", "N", "N", "Ta", "Ta", "Ta", "Ta", "Ta", "Ta", "Ta", "Ta", "Ta", "Ta", "Ta", "Ta", "Ta", "Ta", "Ta", "Ta", "Ta", "Ta", "N", "N", "N", "N", "N", "N", "N", "N", "N", "N", "N", "N", "Ta", "Ta", "Ta", "Ta", "Ta", "Ta", "Ta", "Ta", "Ta", "Ta", "Ta", "Ta", "Ta", "Ta", "Ta", "Ta", "Ta", "Ta", "N", "N", "N", "N", "N", "N", "Ta", "Ta", "Ta", "Ta", "Ta", "Ta", "Ta", "Ta", "Ta", "Ta", "Ta", "Ta", "Ta", "Ta", "Ta", "Ta", "Ta", "Ta", "N", "N", "N", "N", "N", "N", "N", "N", "N", "N", "N", "N", "Sr", "Sr", "Sr", "Sr", "Sr", "Sr", "Sr", "Sr", "Sr", "Sr", "Sr", "Sr", "Sr", "Sr", "Sr", "Sr", "Sr", "Sr", "Sr", "Sr", "Sr", "Sr", "Sr", "Sr", "Sr", "Sr", "Sr", "Sr", "Sr", "Sr", "Sr", "Sr", "Sr", "Sr", "Sr", "Sr"], "positions_angstrom": [[-3.557, -6.166, 5.5], [-6.196, -1.594, 5.5], [-8.836, -6.166, 5.5], [-0.917, -1.594, 5.5], [-0.917, -10.738, 5.5], [-6.196, -10.738, 5.5], [-0.918, -7.548, 5.501], [-3.558, -2.977, 5.501], [-6.197, -7.548, 5.501], [-8.837, -2.977, 5.501], [1.721, -12.12, 5.501], [-3.558, -12.12, 5.501], [-3.436, -9.144, 5.504], [-6.075, -4.572, 5.504], [-8.715, -9.144, 5.504], [-0.796, -4.572, 5.504], [-3.436, -0.001, 5.504], [-8.715, -0.001, 5.504], [0.001, -9.143, 6.625], [-2.639, -4.572, 6.625], [-5.278, -9.143, 6.625], [-7.918, -4.572, 6.625], [-7.918, -13.715, 6.625], [-2.639, -13.715, 6.625], [-4.405, -7.63, 7.87], [-7.045, -3.058, 7.87], [0.874, -7.63, 7.87], [-1.766, -3.058, 7.87], [-1.766, -12.202, 7.87], [-7.045, -12.202, 7.87], [-1.766, -6.085, 7.87], [-4.405, -1.513, 7.87], [-7.045, -6.085, 7.87], [-9.684, -1.513, 7.87], [0.874, -10.657, 7.87], [-4.405, -10.657, 7.87], [-1.748, -9.143, 7.868], [-4.387, -4.572, 7.868], [-7.027, -9.143, 7.868], [-9.666, -4.572, 7.868], [-1.748, 0.0, 7.868], [-7.027, 0.0, 7.868], [-2.64, -7.62, 9.115], [-5.279, -3.048, 9.115], [-7.918, -7.62, 9.115], [-0.0, -3.048, 9.115], [-0.0, -12.191, 9.115], [-5.279, -12.191, 9.115], [-5.279, -6.096, 9.115], [-7.918, -1.524, 9.115], [0.0, -6.096, 9.115], [-2.64, -1.524, 9.115], [-2.639, -10.667, 9.115], [-7.918, -10.667, 9.115], [-3.515, -6.092, 10.352], [-6.16, -1.529, 10.38], [-8.803, -6.105, 10.399], [-0.883, -1.529, 10.346], [-0.893, -10.683, 10.376], [-6.155, -10.663, 10.387], [-0.877, -7.631, 10.367], [-3.521, -3.04, 10.36], [-6.17, -7.62, 10.366], [-8.798, -3.055, 10.39], [1.754, -12.19, 10.339], [-3.526, -12.179, 10.394], [-3.517, -9.153, 10.38], [-6.152, -4.576, 10.385], [1.764, -9.144, 10.369], [-0.859, -4.571, 10.363], [-3.533, 0.001, 10.389], [-8.79, -0.004, 10.347], [-0.016, -9.159, 11.557], [-2.606, -4.566, 11.538], [-5.274, -9.143, 11.573], [-7.914, -4.576, 11.583], [-7.919, -13.715, 11.525], [-2.649, -13.699, 11.585], [-4.394, -7.54, 12.715], [-7.031, -3.021, 12.815], [0.871, -7.623, 12.791], [-1.735, -3.007, 12.776], [-1.759, -12.169, 12.868], [-7.007, -12.168, 12.717], [-1.715, -6.142, 12.744], [-4.409, -1.532, 12.828], [-7.012, -6.103, 12.834], [-9.697, -1.556, 12.753], [0.906, -10.706, 12.752], [-4.395, -10.666, 12.878], [-1.806, -9.156, 12.809], [-4.382, -4.552, 12.754], [-7.056, -9.122, 12.821], [0.874, -4.579, 12.868], [-1.795, 0.03, 12.731], [-7.097, -0.001, 12.776], [-2.64, -7.59, 13.786], [-5.272, -3.064, 13.819], [-7.923, -7.617, 13.826], [-0.002, -3.036, 13.916], [0.035, -12.224, 13.897], [-5.343, -12.194, 13.898], [-5.23, -6.06, 13.846], [-7.954, -1.509, 13.809], [0.023, -6.127, 13.918], [-2.623, -1.512, 13.774], [-2.642, -10.642, 14.037], [-7.927, -10.69, 13.778], [-11.058, -10.389, 15.639], [-14.126, -12.573, 15.677], [-11.874, -4.711, 15.6], [-14.448, -8.501, 15.699], [-6.995, -11.319, 15.884], [-13.021, -0.489, 15.925], [-16.059, -4.424, 15.833], [-8.798, -6.75, 15.905], [-8.999, -2.291, 15.871], [-8.425, -9.273, 19.451], [-11.376, -12.227, 19.508], [-9.225, -4.569, 19.457], [-12.116, -7.627, 19.274], [-15.134, -10.704, 19.484], [-10.2, -0.082, 19.444], [-13.134, -3.204, 19.439], [-16.066, -6.288, 19.488], [-16.843, -1.56, 19.346], [-5.466, -8.532, 22.876], [-8.399, -11.579, 22.876], [-6.346, -3.96, 22.876], [-9.278, -7.008, 22.876], [-12.211, -10.055, 22.876], [-7.226, 0.612, 22.876], [-10.158, -2.436, 22.876], [-13.091, -5.484, 22.876], [-13.971, -0.912, 22.876], [-9.963, -9.547, 26.378], [-12.896, -12.595, 26.378], [-10.843, -4.976, 26.378], [-13.775, -8.023, 26.378], [-6.15, -11.071, 26.378], [-11.722, -0.404, 26.378], [-14.655, -3.452, 26.378], [-7.03, -6.5, 26.378], [-7.91, -1.928, 26.378]]}, "structure_relaxed_by_DFT": {"cell_angstrom": [[-10.558, 0.0, 0.0], [2.639, -13.715, 0.0], [0.0, 0.0, 31.877]], "elements": ["Ta", "Ta", "Ta", "Ta", "Ta", "Ta", "Ta", "Ta", "Ta", "Ta", "Ta", "Ta", "Ta", "Ta", "Ta", "Ta", "Ta", "Ta", "N", "N", "N", "N", "N", "N", "Ta", "Ta", "Ta", "Ta", "Ta", "Ta", "Ta", "Ta", "Ta", "Ta", "Ta", "Ta", "Ta", "Ta", "Ta", "Ta", "Ta", "Ta", "N", "N", "N", "N", "N", "N", "N", "N", "N", "N", "N", "N", "Ta", "Ta", "Ta", "Ta", "Ta", "Ta", "Ta", "Ta", "Ta", "Ta", "Ta", "Ta", "Ta", "Ta", "Ta", "Ta", "Ta", "Ta", "N", "N", "N", "N", "N", "N", "Ta", "Ta", "Ta", "Ta", "Ta", "Ta", "Ta", "Ta", "Ta", "Ta", "Ta", "Ta", "Ta", "Ta", "Ta", "Ta", "Ta", "Ta", "N", "N", "N", "N", "N", "N", "N", "N", "N", "N", "N", "N", "Sr", "Sr", "Sr", "Sr", "Sr", "Sr", "Sr", "Sr", "Sr", "Sr", "Sr", "Sr", "Sr", "Sr", "Sr", "Sr", "Sr", "Sr", "Sr", "Sr", "Sr", "Sr", "Sr", "Sr", "Sr", "Sr", "Sr", "Sr", "Sr", "Sr", "Sr", "Sr", "Sr", "Sr", "Sr", "Sr"], "positions_angstrom": [[-3.557, -6.166, 5.5], [-6.196, -1.594, 5.5], [-8.836, -6.166, 5.5], [-0.917, -1.594, 5.5], [-0.917, -10.738, 5.5], [-6.196, -10.738, 5.5], [-0.918, -7.548, 5.501], [-3.558, -2.977, 5.501], [-6.197, -7.548, 5.501], [-8.837, -2.977, 5.501], [1.721, -12.12, 5.501], [-3.558, -12.12, 5.501], [-3.436, -9.144, 5.504], [-6.075, -4.572, 5.504], [-8.715, -9.144, 5.504], [-0.796, -4.572, 5.504], [-3.436, -0.001, 5.504], [-8.715, -0.001, 5.504], [0.001, -9.143, 6.625], [-2.639, -4.572, 6.625], [-5.278, -9.143, 6.625], [-7.918, -4.572, 6.625], [-7.918, -13.715, 6.625], [-2.639, -13.715, 6.625], [-4.405, -7.63, 7.87], [-7.045, -3.058, 7.87], [0.874, -7.63, 7.87], [-1.766, -3.058, 7.87], [-1.766, -12.202, 7.87], [-7.045, -12.202, 7.87], [-1.766, -6.085, 7.87], [-4.405, -1.513, 7.87], [-7.045, -6.085, 7.87], [-9.684, -1.513, 7.87], [0.874, -10.657, 7.87], [-4.405, -10.657, 7.87], [-1.748, -9.143, 7.868], [-4.387, -4.572, 7.868], [-7.027, -9.143, 7.868], [-9.666, -4.572, 7.868], [-1.748, 0.0, 7.868], [-7.027, 0.0, 7.868], [-2.64, -7.62, 9.115], [-5.279, -3.048, 9.115], [-7.918, -7.62, 9.115], [-0.0, -3.048, 9.115], [0.0, -12.191, 9.115], [-5.279, -12.191, 9.115], [-5.279, -6.096, 9.115], [-7.918, -1.524, 9.115], [0.0, -6.096, 9.115], [-2.64, -1.524, 9.115], [-2.639, -10.667, 9.115], [-7.918, -10.667, 9.115], [-3.513, -6.096, 10.356], [-6.166, -1.528, 10.377], [-8.806, -6.102, 10.393], [-0.887, -1.529, 10.352], [-0.889, -10.68, 10.375], [-6.156, -10.671, 10.378], [-0.888, -7.625, 10.365], [-3.521, -3.027, 10.366], [-6.17, -7.61, 10.368], [-8.802, -3.048, 10.383], [1.754, -12.182, 10.349], [-3.527, -12.178, 10.386], [-3.515, -9.149, 10.373], [-6.154, -4.573, 10.381], [1.767, -9.149, 10.367], [-0.861, -4.569, 10.369], [-3.523, 0.007, 10.378], [-8.791, -0.004, 10.354], [-0.014, -9.155, 11.546], [-2.62, -4.563, 11.527], [-5.275, -9.147, 11.556], [-7.922, -4.571, 11.576], [-7.922, -13.716, 11.508], [-2.646, -13.699, 11.568], [-4.388, -7.548, 12.71], [-7.03, -3.003, 12.801], [0.877, -7.608, 12.773], [-1.74, -3.01, 12.78], [-1.755, -12.157, 12.85], [-7.015, -12.179, 12.729], [-1.719, -6.134, 12.745], [-4.402, -1.543, 12.798], [-6.996, -6.116, 12.812], [-9.698, -1.549, 12.761], [0.908, -10.705, 12.757], [-4.388, -10.678, 12.87], [-1.809, -9.144, 12.806], [-4.395, -4.554, 12.753], [-7.064, -9.123, 12.797], [0.858, -4.573, 12.857], [-1.788, 0.028, 12.74], [-7.102, 0.001, 12.76], [-2.628, -7.584, 13.812], [-5.274, -3.057, 13.813], [-7.922, -7.61, 13.813], [0.008, -3.039, 13.933], [0.016, -12.232, 13.916], [-5.352, -12.172, 13.918], [-5.223, -6.06, 13.863], [-7.952, -1.506, 13.826], [0.042, -6.132, 13.929], [-2.64, -1.506, 13.782], [-2.648, -10.649, 14.025], [-7.918, -10.671, 13.788], [-11.108, -10.384, 15.681], [-14.144, -12.598, 15.71], [-11.873, -4.767, 15.652], [-14.522, -8.382, 15.753], [-7.029, -11.34, 15.922], [-13.035, -0.493, 15.952], [-16.065, -4.357, 15.874], [-8.761, -6.796, 15.93], [-9.042, -2.257, 15.921], [-8.387, -9.268, 19.462], [-11.332, -12.212, 19.508], [-9.176, -4.584, 19.473], [-12.111, -7.632, 19.319], [-15.093, -10.704, 19.473], [-10.147, -0.055, 19.45], [-13.02, -3.158, 19.392], [-16.009, -6.264, 19.498], [-16.803, -1.556, 19.348], [-5.465, -8.534, 22.906], [-8.398, -11.582, 22.906], [-6.345, -3.962, 22.906], [-9.278, -7.01, 22.906], [-12.21, -10.058, 22.906], [-7.225, 0.61, 22.906], [-10.157, -2.438, 22.906], [-13.09, -5.486, 22.906], [-13.97, -0.914, 22.906], [-9.962, -9.55, 26.408], [-12.895, -12.597, 26.408], [-10.842, -4.978, 26.408], [-13.774, -8.026, 26.408], [-6.149, -11.073, 26.408], [-11.722, -0.406, 26.408], [-14.654, -3.454, 26.408], [-7.029, -6.502, 26.408], [-7.909, -1.93, 26.408]]}, "work_of_adhesion_is_capped": "The calculated work to part is larger than the metal's own work of cohesion, so the work of adhesion is the latter. The work to part is the interface's, and a margin of under about 0.1 J/m² doesn't settle which would break first.", "notes_on_the_results": {"warnings": ["The ceramic's top, from which the height is taken, is at its highest N, and 0.30 Å above the bare face's. Of the atoms in its outer 1 Å, 6 of 12 N have risen by 0.14 to 0.30 Å. The rest have kept their heights within 0.1 Å."]}, "run_times": ["search of a film's placings with PET-MAD (144 atoms): 184 s on 16 vCPUs (AMD EPYC).", "r²SCAN+rVV10 relaxation of a slab, 5 runs (36 to 144 atoms): 67 to 1,998 s each on 16 vCPUs (AMD EPYC, Intel Xeon)."]}